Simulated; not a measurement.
{"formula": "CsNiO2", "space_group": "C2/c", "property": "effective masses", "method": {"name": "r²SCAN+U without spin–orbit coupling or phonons, as the bare bands' conductivity masses, averaged over each edge's carriers at 300 K", "program": "The DFT code and BoltzTraP2 26.3.1"}, "notes": ["A carrier's mass is the harmonic mean over directions.", "The distance to the next band is the least at one k-point, among the states within 0.1 eV of the edge.", "The moments are held in their order, which a real crystal may have lost at 300 K. Another order, even of nearly the same energy, can halve or double a heavy mass.", "Values are capped at 50 mₑ. A heavier mass is only rough, and the interpolation's noise can make it far too light.", "These masses can depend strongly on the U, and with the same U two codes differed by a quarter in one of our tests. Real carriers in such a crystal may hop as small polarons, which are left out.", "The remaining notes are on the crystal's structure and ground state.", "In our tests on oxides, the gap in r²SCAN with a U missed measured ones by 0.5 eV on average, and was about as often too wide as too narrow.", "r²SCAN+U can choose the wrong magnetic order, or give one to a crystal that really has none."], "caution": "Some of these results are doubtful; see the notes after them.", "values": {"electron_mass_mₑ": "over 50", "electron_masses_by_direction_mₑ": {"at 17° from a": 48, "at 17° from the normal to the ab plane": "over 50", "along b": "over 50"}, "electron_density_of_states_mass_mₑ": 25, "effective_density_of_conduction_states_at_300_K_per_cm3": 3.2e+21, "distance_to_the_next_conduction_band_of_its_spin_eV": 0.01, "hole_mass_mₑ": 6.2, "hole_masses_by_direction_mₑ": {"along c": 2.4, "normal to the bc plane": 20, "along b": "over 50"}, "hole_density_of_states_mass_mₑ": 12, "effective_density_of_valence_states_at_300_K_per_cm3": 1.1e+21, "distance_to_the_next_valence_band_of_its_spin_eV": 0.0}, "structure": {"cell": {"a": 6.927, "b": 9.902, "c": 5.341, "beta": 105.44}, "sites": [["Cs", "4e", 0, 0.3412, 0.25], ["Ni", "4a", 0, 0, 0], ["O", "8f", 0.1811, 0.0239, 0.3224]], "relaxed_in": "r²SCAN+U (U = 2.4 eV on Ni)", "starting_structure": "a calculated one from the Alexandria database"}, "ground_state": {"method": "r²SCAN+U", "program": "dft", "energy_above_hull_meV_per_atom": 14, "magnetic_order": "antiferromagnetic"}, "notes_on_the_results": {"notes": ["Electrons: 48.1 mₑ at 17° from a, 100 at 17° from the normal to the ab plane and 420 along b, with a harmonic mean of 91. Their density-of-states mass, with all bands and valleys, is 25.4 mₑ. At the edge's own wavevector, the next band of its spin lies 0.07 eV higher. Among the states within 0.1 eV of the edge, that vertical distance falls to about 0.01 eV.", "Holes: 2.40 mₑ along c, 19.5 normal to the bc plane and 75 along b, with a harmonic mean of 6.23. Their density-of-states mass, with all bands and valleys, is 12.3 mₑ. At the edge's own wavevector, the next band of its spin lies 0.08 eV lower. Among the states within 0.1 eV of the edge, that vertical distance falls to zero.", "The magnetic cell is twice as large as the crystal's primitive cell. That folds the bands, so the next band can be the same one, brought from another wavevector.", "The remaining notes are on the crystal's structure and ground state.", "Another structure of this formula, one from Alexandria in space group C2/m, lies 10 meV per atom below the crystal."], "on_the_method": {"known_error": "We have no test on magnets or on bands as narrow as its electrons' and holes', whose masses depend strongly on the functional and the U, and whose real carriers often hop as small polarons."}}, "run_times": {"this_property": ["r²SCAN+U single point with band energies, 6 runs (16 atoms, 120 k-points, spin-polarised): from 13 s (bands at 2 k-points) to 3.3 min (bands at 320 k-points) on 16 vCPUs, summing to 11 min.", "BoltzTraP2, band interpolation and Boltzmann transport (16 atoms, 14 bands, 555 irreducible k-points): 10 s on 4 vCPUs (AMD EPYC).", "Together these used 3.0 vCPU-hours."]}}